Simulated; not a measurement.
{"formula": "AuCrTe4", "space_group": "P2/m", "property": "surface energy and work function", "of": {"face": "(0 0 1)", "termination": "half a plane of Te, with half a plane of Au at 1.27 Å, half a plane of Te at 2.54 Å and Te at 4.10 Å beneath it as cut"}, "method": {"name": "r²SCAN+rVV10 on a slab", "program": "dft", "known_error": "In our r²SCAN tests on four faces of Fe and Ni, work functions were 0.25 to 1.0 eV too low, and Fe's mean surface energy matched measurement; other magnets' are untested."}, "notes": ["The slab was started in the crystal's magnetic order, and no other was tried at the face.", "The surface stress is rough: in our test on one face of a metal, it went from 0.8 to 1.9 N/m with the mesh and the thickness.", "The moments are sizes, for each element's outermost atoms, however deep those lie. Each is within a sphere whose radius is about 0.4 of its atom's shortest bond, so a change in that bond at the face changes the value by that alone.", "The cut isn't flat, but goes round some atoms.", "The cut breaks 4.5 Au–Te (3.25 Å) and 4.5 Cr–Te (2.73 Å) bonds per nm², for the two new faces together.", "The slab is bare and stoichiometric. A learned potential (PET-OMat) chose its cut and starting positions, from which r²SCAN+rVV10 relaxed it. A reconstruction may have been missed, and no other thickness was tried.", "The values leave out spin–orbit coupling.", "The remaining notes are on the crystal's structure and ground state.", "r²SCAN+rVV10 can give a metal moments that are too large, or that the real one lacks, and can choose the wrong order."], "caution": "The crystal's structure or ground state is in some doubt; see the notes after the results.", "structure": {"cell": {"a": 5.534, "b": 4.027, "c": 7.456, "beta": 91.05}, "sites": [["Au", "1a", 0, 0, 0], ["Cr", "1f", 0, 0.5, 0.5], ["Te", "2m", 0.2974, 0, 0.3801], ["Te", "2n", 0.2231, 0.5, 0.8299]], "relaxed_in": "r²SCAN+rVV10", "starting_structure": "a calculated one from the Materials Project", "slab": {"atoms": 24, "thickness_A": 14.9, "surface_cell": {"a": 4.03, "b": 11.07, "gamma": 90.0}}}, "values": {"surface_energy_J_per_m2": 0.68, "work_function_eV": 5.46, "tensile_surface_stress_averaged_over_directions_N_per_m": 0.3, "outer_atoms_move_out_from_slab_middle_A": {"Te": 0.08}, "moment_within_spheres_of_topmost_atoms_μB": {"Cr": 3.25}, "their_moment_within_spheres_in_the_crystal_μB": {"Cr": 3.13}}, "ground_state": {"method": "r²SCAN+rVV10", "program": "dft", "energy_above_hull_meV_per_atom": 0, "magnetic_order": "antiferromagnetic"}, "notes_on_the_results": {"notes": ["The remaining notes are on the crystal's structure and ground state.", "The ground state's bands, in r²SCAN+rVV10, touch or overlap only slightly, and that functional can close a real gap.", "Spin–orbit coupling takes the ground state's density of states at the Fermi level from 0.07 to 0.09 per eV per atom."]}, "run_times": {"this_property": ["The learned potential PET-OMat, first guess at the structure, which DFT may not use (12 atoms): 6 s on 4 vCPUs (AMD EPYC).", "The learned potential PET-OMat, screening and relaxations of candidate slabs, 3 runs (at most 96 atoms): from 69 s (1 face) to 5.2 min (13 faces) on 16 vCPUs (AMD EPYC), summing to 7.5 min.", "r²SCAN+rVV10 relaxation in a fixed cell, 4 runs (spin-polarised, cell with vacuum): from 92 s (24 atoms, 27 k-points, 6 steps) to 8.5 min (48 atoms, 20 k-points, 7 steps) on 16 vCPUs (AMD EPYC), summing to 16 min.", "r²SCAN+rVV10 single point, 7 runs (spin-polarised): from 61 s (12 atoms, 630 k-points) to 6.7 min (48 atoms, 42 k-points, cell with vacuum) on 16 vCPUs (AMD EPYC), summing to 18 min.", "Together these used 11 vCPU-hours.", "These runs were for 4 cuts of its faces together."]}}